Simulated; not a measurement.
{"title": "Selective deposition: binding and first reactions of Ru(EtCp)(NC₄H₄) [(ethylcyclopentadienyl)(pyrrolyl)ruthenium] on AlN(0001), with NH₂ on three in four of the top Al atoms and NH₃ on the rest", "notation": "A star marks what is bound to the surface. EtCp is ethylcyclopentadienyl and NC₄H₄ is pyrrolyl.", "series": [{"series": "Selective deposition: Ru(EtCp)(NC₄H₄) [(ethylcyclopentadienyl)(pyrrolyl)ruthenium] on each surface", "what_changes": "the surface"}, {"series": "Selective deposition: each precursor on AlN(0001), with NH₂ on three in four of the top Al atoms and NH₃ on the rest", "what_changes": "the precursor"}], "method": {"slab": "The slab was cut from the bulk crystal, with 4 bilayers, and H on three in four of the back's N atoms, which fills its bands. The lowest 2 bilayers and those H are held. The best arrangements from annealing with the learned potential PET-MAD-S were at most 0.01 eV lower in DFT. For this record DFT relaxed all but the 57 held atoms of the slab's 144 (Al₄₈N₆₀H₃₆), in a periodic cell of 10.75 by 10.75 Å at 120° (1.00 nm²) that is 32.5 Å high.", "dft": "Plane-wave PAW DFT, with a cutoff of 510 eV (around which the plane waves fade out), the Γ point alone, Gaussian smearing of 0.01 eV and a dipole correction. Each gas is one molecule in a box, at the same cutoff. Structures were converged on r²SCAN+rVV10's own forces, to 0.03 eV/Å unless a doubt says otherwise, by our optimiser, in which a learned potential only chooses the next point. Each energy is then a single point with a search for lower electronic states, magnetic ones included. The values in HSE06-D3(BJ), optB88-vdW, rev-vdW-DF2 and ωB97M-V are such single points on r²SCAN+rVV10's structures, and not those methods' own minima or saddles. ωB97M-V was run only where r²SCAN+rVV10 gives the slab a gap of over 1.2 eV in all the states concerned.", "search_for_poses": "Poses of the whole molecule were proposed by the learned potential PET-MAD-S 1.6.0 and another learned potential, from 240 starts and by brief heating. DFT relaxed 7 of the lowest. The bound state is the lowest that stayed whole, of those and of the reactions' own starts, and a lower one may exist.", "search_for_reactions": "The sorts of reaction were chosen by rule, from the molecule's groups and the face's sites. Each was searched with the potential PET-MAD (PET-MAD-S 1.6, learned from r²SCAN without spin), with D3(BJ) added, from many docked starts at a few sites of each kind and from the lowest poses, by climbing from half-made bonds and by driving them. A second search with a learned potential proposed further paths. DFT followed the likeliest paths of the likeliest sorts, going by their tops and by how firmly their products are held. A product is its own path's, and a lower one may lie at another site. A saddle has a negative curvature in DFT, and was followed down on both sides. No barrier was searched for between the gas, the bound state and a path's own start. A lower path, or another reaction altogether, may exist.", "warnings": "The optimiser's points go through the program's interface for dynamics, which can warn of a trajectory's energy whenever the search jumps to an unrelated structure. A real change of electronic state at a given structure shows against its single point, and is then listed as a doubt.", "states": "All of these are r²SCAN+rVV10's, unless a key names another method. An atom's number is its place in the cell, and a bonded neighbour is any atom within about 1.3 times the sum of the covalent radii, which at a saddle can be a mere contact. Energies count from the surface before the step, with any arriving gas far away. An imaginary wavenumber is from DFT's curvature along a direction that the optimiser's model gave, so its size is a lower limit. A slab's gap and edges are those of the whole thin slab at its k-points, surface states and underside included, so they aren't the material's own. Where a molecule has no bound empty level, its LUMO is a state of its box. The dipole is the whole cell's, and is positive where its positive end is on top. Lists of vibrations hold the other atoms still, and so can give a smaller imaginary one. Positions are those of the molecule and the atoms that hold it, with the vacuum along +z."}, "known_errors": ["This method's transition states missed our check against measurements: r²SCAN+rVV10 put 18 of 19, mostly of small molecules on silicon and metals, lower against the gas than experiments do, and was off by 0.38 eV on average (76% of their mean size, or 3.7 decades in a rate at 250 °C), and rev-vdW-DF2 by 0.30 eV (59%). A second check judged r²SCAN+rVV10's mean errors by pass marks that we fixed beforehand. Its measurements are mostly of small molecules, and its desorptions mostly of weakly bound ones, near 200 K. The 55 free-energy barriers to desorption from metals were 22% off, mostly too high, which passes, but is no better than guessing one value for all (rev-vdW-DF2 was 30% off, mostly too low, and misses). Without Au and Ag r²SCAN+rVV10's error is 32%, which would miss. The 31 on bare oxides and graphite were 18% off, which passes (rev-vdW-DF2 was 29% off, and misses). The 20 prefactors of desorption were 1.5 decades off, mostly too high, which only just passes, but is no better than guessing one value for all. The 16 free-energy barriers to a first reaction on metals were 26% off, mostly too low, which misses (rev-vdW-DF2 was 26% off, mostly too low, and misses). The 14 free-energy barriers to a layer's decomposition on metals were 51% off, mostly too high, which misses, and is no better than guessing one value for all (rev-vdW-DF2 was 50% off, and misses). The worst was four times too high, in a perfect layer that left its fragments no free site, and 3 more layers gave no value. The 10 chances that a precursor reacts at a collision were 4.2 decades off, too high in 8, which misses, and is no better than guessing one value for all (rev-vdW-DF2 was 4.0 decades off, too high in 8, and misses). About half of those references are our estimates from the dose that saturates a face, whereas the calculation is for its best site. The 12 chances that H₂ or CH₄ reacts at a collision with a metal were 1.6 decades off, too high in 12, which passes (rev-vdW-DF2 was 1.0 decades off, too high in 10, and passes). The 43 full layers' densities were 27% off, which misses. On metals the outcome was right for 42 of 43 molecules that react on heating, and 18 of 27 that leave whole, which misses. Another 5 of its slowest cases hadn't ended. No rate was checked for a precursor of Mo, Ru or Hf, on a native oxide, or for any precursor on a layer.", "In r²SCAN+rVV10, 39 bound states moved by 0.02 eV on average (1% of the binding), and by 0.2 eV at most. The tops of 34 fastest reactions moved by 0.11 eV (11% of the barrier): four were lower by 0.1 to 0.5 eV, and three were higher, the worst by 0.8 and 1.2 eV. Once a slower reaction's top fell by 0.5 eV, which made it the fastest. Both searches share their potentials and their rules for sites, so they can miss the same path.", "Outside the rates, energies are electronic ones, extrapolated to no smearing, with no zero-point, thermal or entropy terms and no spin–orbit coupling. They hold for this slab and coverage, and the slab's size wasn't varied for this case.", "The face is one ideal slab, without steps, defects or impurities other than any that its description names, and it carries one such molecule in each cell.", "These are calculated steps on ideal slabs, and no forecast of whether or where a film grows, even where the methods agree. A rule that we built on such steps called 22 of 50 published cases of selective deposition rightly (44%), where always saying “no selectivity” gets 25."], "doubts": ["Some of these results are doubtful; see the notes after them."], "binding": {"value": {"quantity": "adsorption energy, which is negative where it binds. With its sign turned it's the barrier to desorption, if none lies in the way of adsorption", "eV": {"r²SCAN+rVV10": -0.8, "HSE06-D3(BJ)": -0.84, "optB88-vdW": -0.96, "rev-vdW-DF2": -0.71, "ωB97M-V": -0.89}, "agreement": "The slab's 5 methods with dispersion agree on the sign, and span 0.25 eV, or 31% of r²SCAN+rVV10's value."}, "relaxed_poses_above_the_lowest_in_r²SCAN+rVV10_eV": "0.00, 0.00, 0.03, 0.05, 0.16, 0.22, 1.13. These are the relaxations' own energies, before any search for a lower magnetic state.", "held_by": "3 hydrogen bonds between its N and the face's H", "shortest_distances_Å": {"its N to the face's H": 2.22}, "states": {"the surface alone": {"bonded_neighbours_Å": {"H118": "N116 1.01", "H127": "N126 1.01"}, "bader_charges_e": {"H118": 0.34, "H127": 0.34}, "gap_eV": {"r²SCAN+rVV10": 2.88, "HSE06-D3(BJ)": 3.47}, "band_edges_from_the_vacuum_eV": {"r²SCAN+rVV10": {"highest_filled": -5.23, "lowest_empty": -2.35}, "HSE06-D3(BJ)": {"highest_filled": -5.87, "lowest_empty": -2.41}}, "dipole_e_Å": -0.86}, "the free molecule": {"bonded_neighbours_Å": {"Ru145": "9 C at 2.16 to 2.20, N162 2.19", "N162": "C163 1.38, C166 1.38, Ru145 2.19"}, "bader_charges_e": {"Ru145": 0.7, "N162": -1.08}, "homo_lumo_gap_eV": {"r²SCAN+rVV10": 4.0, "HSE06-D3(BJ)": 5.22}}, "the bound molecule": {"bonded_neighbours_Å": {"H118": "N116 1.01", "H127": "N126 1.01", "Ru145": "9 C at 2.16 to 2.20, N162 2.19", "N162": "C163 1.38, C166 1.38, Ru145 2.19"}, "bader_charges_e": {"H118": 0.36, "H127": 0.36, "Ru145": 0.69, "N162": -1.11, "sum over the atoms from the gas": 0.01}, "gap_eV": {"r²SCAN+rVV10": 2.94, "HSE06-D3(BJ)": 3.52}, "dipole_e_Å": -0.45}}, "vibrations": {"method": "r²SCAN+rVV10, harmonic, with imaginary wavenumbers written as negative", "moving_atoms": "C11H13NRu", "zero_point_energy_less_the_reactants_eV": 0.02, "wavenumbers_per_cm": [3242, 3229, 3226, 3217, 3213, 3212, 3204, 3174, 3102, 3095, 3032, 3023, 2983, 1499, 1493, 1482, 1467, 1427, 1417, 1411, 1401, 1392, 1383, 1370, 1334, 1288, 1285, 1260, 1220, 1216, 1129, 1093, 1084, 1080, 1068, 1060, 1035, 1025, 1020, 991, 925, 915, 892, 885, 875, 863, 854, 844, 843, 831, 822, 814, 791, 646, 640, 617, 599, 586, 471, 431, 426, 399, 382, 372, 330, 267, 238, 176, 156, 104, 87, 76, 68, 63, 47, 22, 19, 17]}, "positions_Å": "N116 -3.80 12.42 16.93; H118 -3.37 13.14 17.51; N126 -0.79 13.77 16.91; H127 -1.60 13.71 17.51; Ru145 -2.16 12.35 20.93; C146 -2.04 10.75 22.36; C147 -2.95 10.35 21.33; C148 -4.38 9.97 21.51; C149 -5.23 10.10 20.25; C150 -2.21 10.33 20.10; C151 -0.85 10.70 20.39; C152 -0.75 10.95 21.79; H153 -2.30 10.86 23.41; H154 -4.81 10.57 22.32; H155 -4.42 8.92 21.86; H156 -6.27 9.85 20.45; H157 -4.87 9.43 19.47; H158 -5.18 11.12 19.86; H159 -2.61 10.08 19.13; H160 -0.05 10.76 19.67; H161 0.14 11.25 22.32; N162 -2.59 13.95 19.49; C163 -3.64 13.83 20.38; C164 -3.22 14.11 21.71; C165 -1.83 14.41 21.63; C166 -1.48 14.30 20.25; H167 -4.63 13.61 20.01; H168 -3.84 14.12 22.59; H169 -1.18 14.68 22.44; H170 -0.53 14.47 19.78"}, "reactions": [{"sort": "exchange of its NC₄H₄ with the face's N–H", "equation": "N–H* + Ru(EtCp)(NC₄H₄) → N–Ru(EtCp)* + pyrrole", "reacting_bonds": {"where_the_path's_search_began": "at an NH₂ bonded to one Al, with the proton of a neighbour, an NH₂ bonded to one Al", "bonds_to_form": ["H137–N162", "Ru145–N142"], "bonds_to_break": ["N136–H137"], "pairs_that_the_search_drew_together": ["H144–N136"], "bonds_free_to_break_or_stay": ["Ru145–N162", "Ru145–C163", "Ru145–C164", "Ru145–C165", "Ru145–C166", "N142–H144"]}, "outcome": "Three saddles were found on the path. The product has a lower form, which DFT relaxed from another start, and the way to it wasn't calculated.", "doubts": ["Some of these results are doubtful; see the notes after them."], "values": [{"quantity": "barrier, from the bound molecule to the highest saddle", "eV": {"r²SCAN+rVV10": 2.2, "HSE06-D3(BJ)": 2.35, "optB88-vdW": 2.06, "rev-vdW-DF2": 2.16}, "agreement": "The slab's 4 methods with dispersion span 0.29 eV, or 13% of r²SCAN+rVV10's value."}, {"quantity": "energy of the highest saddle, from the reactants apart", "eV": {"r²SCAN+rVV10": 1.4, "HSE06-D3(BJ)": 1.51, "optB88-vdW": 1.1, "rev-vdW-DF2": 1.45}, "agreement": "The slab's 4 methods with dispersion agree on the sign, and span 0.41 eV, or 29% of r²SCAN+rVV10's value."}, {"quantity": "reaction energy with all the products on the surface, from the reactants apart", "eV": {"r²SCAN+rVV10": 0.82, "HSE06-D3(BJ)": 0.84, "optB88-vdW": 0.4, "rev-vdW-DF2": 0.78}, "agreement": "The slab's 4 methods with dispersion agree on the sign, and span 0.44 eV, or 54% of r²SCAN+rVV10's value."}, {"quantity": "reaction energy with the by-product in the gas, from the reactants apart", "eV": {"r²SCAN+rVV10": 1.4, "HSE06-D3(BJ)": 1.41, "optB88-vdW": 1.09, "rev-vdW-DF2": 1.3}, "agreement": "The slab's 4 methods with dispersion agree on the sign, and span 0.32 eV, or 23% of r²SCAN+rVV10's value."}, {"quantity": "the same, with the product in its settled form", "eV": {"r²SCAN+rVV10": -0.07, "HSE06-D3(BJ)": -0.17, "optB88-vdW": -0.22, "rev-vdW-DF2": 0.0}, "agreement": "The slab's 4 methods with dispersion span 0.22 eV, about a value near zero."}, {"quantity": "desorption energy of the by-product, which includes the surface's relaxation afterwards, with no barrier searched for", "eV": {"r²SCAN+rVV10": 0.58, "HSE06-D3(BJ)": 0.57, "optB88-vdW": 0.68, "rev-vdW-DF2": 0.51}, "agreement": "The slab's 4 methods with dispersion agree on the sign, and span 0.17 eV, or 29% of r²SCAN+rVV10's value."}], "notes": ["Where two minima follow each other on the path, the saddle between them wasn't located. They can differ in conformation or in bonding."], "states": [{"state": "the path's start", "is": "a minimum", "energy_eV": -0.41, "lengths_Å": {"H137–N162": 2.17, "Ru145–N142": 4.69, "N136–H137": 1.02, "H144–N136": 1.02, "Ru145–N162": 2.18, "Ru145–C163": 2.17, "Ru145–C164": 2.2, "Ru145–C165": 2.2, "Ru145–C166": 2.16, "N142–H144": 2.89}, "bonded_neighbours_Å": {"N136": "H137 1.02, H144 1.02, H138 1.06, Al94 1.94", "H137": "N136 1.02", "N142": "H132 1.01, H143 1.02, Al96 1.86", "H144": "N136 1.02", "Ru145": "9 C at 2.16 to 2.20, N162 2.18", "N162": "C166 1.38, C163 1.39, Ru145 2.18", "C163": "H167 1.08, N162 1.39, C164 1.42, Ru145 2.17", "C164": "H168 1.08, C163 1.42, C165 1.42, Ru145 2.20", "C165": "H169 1.08, C166 1.42, C164 1.42, Ru145 2.20", "C166": "H170 1.08, N162 1.38, C165 1.42, Ru145 2.16"}, "bader_charges_e": {"N136": -1.41, "H137": 0.42, "N142": -1.51, "H144": 0.43, "Ru145": 0.7, "N162": -1.14, "C163": 0.31, "C164": -0.1, "C165": -0.1, "C166": 0.32, "sum over the atoms from the gas": 0.01}, "gap_eV": {"r²SCAN+rVV10": 2.62, "HSE06-D3(BJ)": 3.2}, "dipole_e_Å": -0.44, "other_bonds_since_the_reactants": "H132–N142 formed, and N129–H132 parted"}, {"state": "saddle 1", "is": "a saddle", "energy_eV": 1.4, "lengths_Å": {"H137–N162": 2.07, "Ru145–N142": 3.4, "N136–H137": 1.02, "H144–N136": 1.02, "Ru145–N162": 2.09, "Ru145–C163": 2.39, "Ru145–C164": 2.97, "Ru145–C165": 2.97, "Ru145–C166": 2.39, "N142–H144": 2.9}, "angles_deg": {"N136–H137–N162": 151, "Ru145–N162–H137": 105, "N162–Ru145–N142": 77, "C163–Ru145–N142": 102, "C164–Ru145–N142": 126, "C165–Ru145–N142": 123, "C166–Ru145–N142": 96, "H144–N142–Ru145": 75}, "imaginary_wavenumber_per_cm": 99, "bonded_neighbours_Å": {"N136": "H137 1.02, H144 1.02, H138 1.05, Al94 1.94", "H137": "N136 1.02", "N142": "H143 1.01, H132 1.02, Al96 1.84", "H144": "N136 1.02", "Ru145": "C152 2.08, C146 2.09, C150 2.12, C151 2.13, C147 2.14, C166 2.39, C163 2.39, N162 2.09", "N162": "C166 1.38, C163 1.38, Ru145 2.09", "C163": "H167 1.08, N162 1.38, C164 1.42, Ru145 2.39", "C164": "H168 1.08, C165 1.38, C163 1.42", "C165": "H169 1.08, C164 1.38, C166 1.42", "C166": "H170 1.08, N162 1.38, C165 1.42, Ru145 2.39"}, "bader_charges_e": {"N136": -1.41, "H137": 0.44, "N142": -1.55, "H144": 0.43, "Ru145": 0.7, "N162": -1.23, "C163": 0.29, "C164": -0.04, "C165": -0.04, "C166": 0.3}, "gap_eV": {"r²SCAN+rVV10": 1.89, "HSE06-D3(BJ)": 2.66}, "dipole_e_Å": -0.6, "other_bonds_since_the_reactants": "H132–N142 formed, and N129–H132 parted"}, {"state": "intermediate 1", "is": "a minimum", "energy_eV": 0.6, "lengths_Å": {"H137–N162": 2.07, "Ru145–N142": 2.28, "N136–H137": 1.02, "H144–N136": 1.02, "Ru145–N162": 2.14, "Ru145–C163": 3.11, "Ru145–C164": 4.24, "Ru145–C165": 4.24, "Ru145–C166": 3.09, "N142–H144": 2.99}, "other_bonds_since_the_reactants": "H132–N142 formed, and N129–H132 parted"}, {"state": "intermediate 2", "is": "a minimum", "energy_eV": 0.63, "lengths_Å": {"H137–N162": 2.26, "Ru145–N142": 2.32, "N136–H137": 1.02, "H144–N136": 1.02, "Ru145–N162": 2.08, "Ru145–C163": 3.09, "Ru145–C164": 4.27, "Ru145–C165": 4.28, "Ru145–C166": 3.1, "N142–H144": 3.08}, "other_bonds_since_the_reactants": "H132–N142 formed, and N129–H132 parted"}, {"state": "saddle 2", "is": "a saddle", "energy_eV": 1.07, "lengths_Å": {"H137–N162": 2.16, "Ru145–N142": 2.25, "N136–H137": 1.02, "H144–N136": 1.02, "Ru145–N162": 2.09, "Ru145–C163": 3.11, "Ru145–C164": 4.29, "Ru145–C165": 4.29, "Ru145–C166": 3.1, "N142–H144": 3.09}, "angles_deg": {"N136–H137–N162": 129, "Ru145–N162–H137": 107, "N162–Ru145–N142": 96, "C163–Ru145–N142": 101, "C164–Ru145–N142": 101, "C165–Ru145–N142": 98, "C166–Ru145–N142": 95, "H144–N142–Ru145": 86}, "imaginary_wavenumber_per_cm": 1058, "bonded_neighbours_Å": {"N136": "H137 1.02, H144 1.02, H138 1.05, Al94 1.91", "H137": "N136 1.02", "N142": "H143 1.03, Al96 1.86, Ru145 2.25", "H144": "N136 1.02", "Ru145": "N162 2.09, N142 2.25, C152 2.10, C147 2.11, C151 2.12, C146 2.12, C150 2.18", "N162": "C163 1.36, C166 1.37, Ru145 2.09", "C163": "H167 1.08, N162 1.36, C164 1.39", "C164": "H168 1.08, C163 1.39, C165 1.41", "C165": "H169 1.08, C166 1.39, C164 1.41", "C166": "H170 1.08, N162 1.37, C165 1.39"}, "bader_charges_e": {"N136": -1.41, "H137": 0.42, "N142": -1.68, "H144": 0.44, "Ru145": 0.81, "N162": -1.29, "C163": 0.4, "C164": -0.08, "C165": -0.08, "C166": 0.34}, "gap_eV": {"r²SCAN+rVV10": 0.97, "HSE06-D3(BJ)": 1.55}, "dipole_e_Å": -1.28, "other_bonds_since_the_reactants": "N129–H132 parted"}, {"state": "intermediate 3", "is": "a minimum", "energy_eV": 0.92, "lengths_Å": {"H137–N162": 2.14, "Ru145–N142": 2.19, "N136–H137": 1.02, "H144–N136": 1.02, "Ru145–N162": 2.1, "Ru145–C163": 3.14, "Ru145–C164": 4.32, "Ru145–C165": 4.29, "Ru145–C166": 3.09, "N142–H144": 3.03}}, {"state": "intermediate 4", "is": "a minimum", "energy_eV": 0.55, "lengths_Å": {"H137–N162": 2.26, "Ru145–N142": 2.07, "N136–H137": 1.02, "H144–N136": 1.02, "Ru145–N162": 2.12, "Ru145–C163": 3.12, "Ru145–C164": 4.32, "Ru145–C165": 4.33, "Ru145–C166": 3.14, "N142–H144": 3.01}}, {"state": "saddle 3", "is": "a saddle", "energy_eV": 1.13, "lengths_Å": {"H137–N162": 1.23, "Ru145–N142": 2.02, "N136–H137": 1.37, "H144–N136": 1.02, "Ru145–N162": 2.34, "Ru145–C163": 3.14, "Ru145–C164": 4.06, "Ru145–C165": 4.03, "Ru145–C166": 3.09, "N142–H144": 2.95}, "angles_deg": {"N136–H137–N162": 165, "Ru145–N162–H137": 105, "N162–Ru145–N142": 87, "C163–Ru145–N142": 101, "C164–Ru145–N142": 113, "C165–Ru145–N142": 113, "C166–Ru145–N142": 99, "H144–N142–Ru145": 95}, "imaginary_wavenumber_per_cm": 750, "bonded_neighbours_Å": {"N136": "H144 1.02, H138 1.03, Al94 1.90", "H137": "N162 1.23", "N142": "H143 1.02, Al96 1.87, Ru145 2.02", "H144": "N136 1.02", "Ru145": "N142 2.02, N162 2.34, C151 2.12, C150 2.13, C147 2.14, C152 2.14, C146 2.17", "N162": "H137 1.23, C163 1.40, C166 1.40, Ru145 2.34", "C163": "H167 1.08, C164 1.37, N162 1.40", "C164": "H168 1.08, C163 1.37, C165 1.43", "C165": "H169 1.08, C166 1.37, C164 1.43", "C166": "H170 1.08, C165 1.37, N162 1.40"}, "bader_charges_e": {"N136": -1.52, "H137": 0.5, "N142": -1.57, "H144": 0.39, "Ru145": 0.72, "N162": -1.27, "C163": 0.33, "C164": -0.04, "C165": -0.04, "C166": 0.33}, "gap_eV": {"r²SCAN+rVV10": 1.25, "HSE06-D3(BJ)": 1.91}, "dipole_e_Å": -1.2}, {"state": "intermediate 5", "is": "a minimum", "energy_eV": 1.07, "lengths_Å": {"H137–N162": 1.07, "Ru145–N142": 2.01, "N136–H137": 1.69, "H144–N136": 1.02, "Ru145–N162": 2.43, "Ru145–C163": 3.22, "Ru145–C164": 4.04, "Ru145–C165": 3.98, "Ru145–C166": 3.1, "N142–H144": 2.88}}, {"state": "the path's end", "is": "a minimum", "energy_eV": 0.82, "lengths_Å": {"H137–N162": 1.01, "Ru145–N142": 1.89, "N136–H137": 2.37, "H144–N136": 1.01, "Ru145–N162": 4.14, "Ru145–C163": 5.24, "Ru145–C164": 5.3, "Ru145–C165": 5.65, "Ru145–C166": 4.7, "N142–H144": 2.29}, "bonded_neighbours_Å": {"N136": "H144 1.01, H138 1.02, Al94 1.85", "H137": "N162 1.01", "N142": "H143 1.07, Ru145 1.89, Al96 1.89", "H144": "N136 1.01", "Ru145": "N142 1.89, C150 2.11, C147 2.14, C151 2.15, C152 2.18, C146 2.18", "N162": "H137 1.01, C166 1.37, C163 1.37", "C163": "H167 1.08, N162 1.37, C164 1.38", "C164": "H168 1.08, C163 1.38, C165 1.42", "C165": "H169 1.08, C166 1.38, C164 1.42", "C166": "H170 1.08, N162 1.37, C165 1.38"}, "bader_charges_e": {"N136": -1.55, "H137": 0.45, "N142": -1.52, "H144": 0.36, "Ru145": 0.6, "N162": -1.32, "C163": 0.39, "C164": -0.03, "C165": -0.04, "C166": 0.4}, "gap_eV": {"r²SCAN+rVV10": 1.78, "HSE06-D3(BJ)": 2.3}, "dipole_e_Å": -1.02}, {"state": "the surface after the step", "is": "a minimum", "lengths_Å": {"Ru145–N142": 1.88, "H144–N136": 1.01, "N142–H144": 2.3}, "bonded_neighbours_Å": {"N136": "H138 1.01, H144 1.01, Al94 1.84", "N142": "H143 1.06, Ru145 1.88, Al96 1.89", "H144": "N136 1.01", "Ru145": "N142 1.88, C150 2.09, C151 2.14, C147 2.14, C152 2.19, C146 2.19"}, "bader_charges_e": {"N136": -1.55, "N142": -1.52, "H144": 0.37, "Ru145": 0.62}, "gap_eV": {"r²SCAN+rVV10": 1.8, "HSE06-D3(BJ)": 2.35}, "band_edges_from_the_vacuum_eV": {"r²SCAN+rVV10": {"highest_filled": -4.19, "lowest_empty": -2.39}, "HSE06-D3(BJ)": {"highest_filled": -4.78, "lowest_empty": -2.43}}, "dipole_e_Å": -0.88}, {"state": "the leaving gas", "is": "a molecule of C₄H₅N", "lengths_Å": {"H137–N162": 1.0}, "bonded_neighbours_Å": {"H137": "N162 1.00", "N162": "H137 1.00, C163 1.37, C166 1.37", "C163": "H167 1.08, N162 1.37, C164 1.37", "C164": "H168 1.08, C163 1.37, C165 1.42", "C165": "H169 1.08, C166 1.37, C164 1.42", "C166": "H170 1.08, N162 1.37, C165 1.37"}, "bader_charges_e": {"H137": 0.42, "N162": -1.3, "C163": 0.39, "C164": -0.02, "C165": -0.02, "C166": 0.39}, "homo_lumo_gap_eV": {"r²SCAN+rVV10": 5.08, "HSE06-D3(BJ)": 5.25}}, {"state": "the settled product", "bonded_neighbours_Å": {"N136": "H138 1.01, H144 1.02, Al94 1.88, Ru145 2.22", "N142": "H143 1.02, H108 1.03, Al96 1.88, Ru145 2.21", "H144": "N136 1.02", "Ru145": "C151 2.12, C152 2.13, C150 2.14, C147 2.15, C146 2.15, N133 2.18, N142 2.21, N136 2.22"}, "bader_charges_e": {"N136": -1.46, "N142": -1.47, "H144": 0.39, "Ru145": 0.84}, "gap_eV": {"r²SCAN+rVV10": 1.14, "HSE06-D3(BJ)": 1.82}, "dipole_e_Å": -1.12}], "vibrations_at_its_top": {"method": "r²SCAN+rVV10, harmonic, with imaginary wavenumbers written as negative", "moving_atoms": "C11H21N4Ru", "zero_point_energy_less_the_reactants_eV": -0.03, "wavenumbers_per_cm": [3583, 3525, 3465, 3458, 3380, 3340, 3327, 3232, 3221, 3217, 3209, 3205, 3202, 3193, 3156, 3098, 3085, 3057, 3012, 2980, 2904, 1695, 1626, 1585, 1537, 1492, 1484, 1478, 1477, 1461, 1422, 1407, 1391, 1385, 1381, 1375, 1359, 1335, 1303, 1288, 1238, 1232, 1221, 1140, 1137, 1085, 1071, 1065, 1058, 1053, 1039, 1029, 1025, 1000, 986, 958, 910, 907, 891, 888, 884, 882, 858, 849, 839, 828, 790, 780, 774, 755, 746, 744, 698, 688, 643, 613, 597, 588, 582, 567, 550, 538, 513, 477, 463, 459, 458, 438, 364, 306, 291, 289, 275, 261, 257, 245, 226, 215, 207, 148, 112, 102, 90, 77, 62, 59, 35, 27, 21, 9, -142]}, "positions_Å": {"saddle 1": "Al94 7.17 3.10 14.98; Al96 9.85 1.55 15.09; H132 9.83 0.59 17.24; N136 6.97 2.98 16.91; H137 7.73 3.29 17.52; H138 6.11 3.52 17.13; N142 9.69 1.55 16.93; H143 10.36 2.13 17.43; H144 6.84 2.00 17.16; Ru145 9.17 2.10 20.25; C146 8.91 0.87 21.91; C147 8.78 0.05 20.74; C148 7.62 -0.81 20.35; C149 6.26 -0.14 20.44; C150 10.02 0.16 20.03; C151 10.92 0.99 20.76; C152 10.22 1.45 21.92; H153 8.14 1.05 22.65; H154 7.64 -1.70 21.00; H155 7.79 -1.17 19.33; H156 5.46 -0.85 20.19; H157 6.21 0.70 19.75; H158 6.06 0.24 21.45; H159 10.21 -0.30 19.06; H160 11.92 1.26 20.45; H161 10.60 2.14 22.67; N162 8.44 3.86 19.37; C163 7.35 3.65 20.20; C164 7.57 4.30 21.44; C165 8.85 4.82 21.41; C166 9.40 4.48 20.15; H167 6.43 3.27 19.79; H168 6.86 4.36 22.26; H169 9.36 5.36 22.20; H170 10.32 4.83 19.70", "the surface after the step": "Al94 7.17 3.11 15.08; Al96 9.85 1.54 15.09; N136 7.28 3.22 16.91; H138 6.39 3.34 17.39; N142 9.88 1.58 16.97; H143 10.70 2.24 17.15; H144 7.85 2.55 17.41; Ru145 9.76 1.32 18.84; C146 9.36 1.85 20.92; C147 8.23 1.20 20.33; C148 6.84 1.72 20.21; C149 6.73 3.24 20.31; C150 8.68 -0.11 19.91; C151 10.06 -0.25 20.26; C152 10.47 0.97 20.87; H153 9.38 2.86 21.29; H154 6.23 1.26 21.00; H155 6.41 1.37 19.27; H156 5.71 3.57 20.11; H157 7.39 3.72 19.59; H158 7.00 3.59 21.31; H159 8.05 -0.86 19.44; H160 10.69 -1.11 20.07; H161 11.48 1.20 21.19"}, "notes_on_the_results": {"doubts": ["By the path's start, N129–H132 parted too. The energies include that."]}}, {"sort": "exchange of its EtCp with the face's N–H", "equation": "N–H* + Ru(EtCp)(NC₄H₄) → N–Ru(NC₄H₄)* + EtCpH", "reacting_bonds": {"where_the_path's_search_began": "at an NH₃ bonded to one Al, with the proton of a neighbour, an NH₂ bonded to one Al", "bonds_to_form": ["H141–C146", "Ru145–N129"], "bonds_to_break": ["N139–H141"], "pairs_that_the_search_drew_together": ["H131–N139"], "bonds_free_to_break_or_stay": ["Ru145–C146", "Ru145–C147", "Ru145–C150", "Ru145–C151", "Ru145–C152", "N129–H131"]}, "outcome": "Two saddles were found on the path.", "doubts": ["Some of these results are doubtful; see the notes after them."], "values": [{"quantity": "barrier, from the bound molecule to the highest saddle", "eV": {"r²SCAN+rVV10": 2.59, "HSE06-D3(BJ)": 2.77, "optB88-vdW": 2.46, "rev-vdW-DF2": 2.56}, "agreement": "The slab's 4 methods with dispersion span 0.31 eV, or 12% of r²SCAN+rVV10's value."}, {"quantity": "energy of the highest saddle, from the reactants apart", "eV": {"r²SCAN+rVV10": 1.79, "HSE06-D3(BJ)": 1.92, "optB88-vdW": 1.5, "rev-vdW-DF2": 1.85}, "agreement": "The slab's 4 methods with dispersion agree on the sign, and span 0.42 eV, or 23% of r²SCAN+rVV10's value."}, {"quantity": "reaction energy with all the products on the surface, from the reactants apart", "eV": {"r²SCAN+rVV10": -0.22, "HSE06-D3(BJ)": -0.08, "optB88-vdW": -0.49, "rev-vdW-DF2": -0.07}, "agreement": "The slab's 4 methods with dispersion agree on the sign, and span 0.42 eV, or 191% of r²SCAN+rVV10's value."}, {"quantity": "reaction energy with the by-product in the gas, from the reactants apart", "eV": {"r²SCAN+rVV10": 2.39, "HSE06-D3(BJ)": 2.01, "optB88-vdW": 2.16, "rev-vdW-DF2": 2.48}, "agreement": "The slab's 4 methods with dispersion agree on the sign, and span 0.47 eV, or 20% of r²SCAN+rVV10's value."}, {"quantity": "desorption energy of the by-product, which includes the surface's relaxation afterwards, with no barrier searched for", "eV": {"r²SCAN+rVV10": 2.61, "HSE06-D3(BJ)": 2.09, "optB88-vdW": 2.64, "rev-vdW-DF2": 2.54}, "agreement": "The slab's 4 methods with dispersion agree on the sign, and span 0.55 eV, or 21% of r²SCAN+rVV10's value."}], "notes": ["Where two minima follow each other on the path, the saddle between them wasn't located. They can differ in conformation or in bonding."], "states": [{"state": "saddle 2", "is": "a saddle", "energy_eV": 1.79, "lengths_Å": {"H141–C146": 1.34, "Ru145–N129": 2.29, "N139–H141": 1.46, "H131–N139": 1.02, "Ru145–C146": 2.25, "Ru145–C147": 2.17, "Ru145–C150": 2.14, "Ru145–C151": 2.15, "Ru145–C152": 2.14, "N129–H131": 2.15}, "angles_deg": {"N139–H141–C146": 162, "Ru145–C146–H141": 71, "C146–Ru145–N129": 111, "C147–Ru145–N129": 104, "C150–Ru145–N129": 128, "C151–Ru145–N129": 167, "C152–Ru145–N129": 145, "H131–N129–Ru145": 64}, "imaginary_wavenumber_per_cm": 955, "bonded_neighbours_Å": {"N129": "H132 1.02, H130 1.02, Al92 1.97, Ru145 2.29", "H131": "N139 1.02", "N139": "H131 1.02, H140 1.03, Al95 1.86", "H141": "C146 1.34", "Ru145": "N162 2.05, N129 2.29, N126 2.39, C152 2.14, C150 2.14, C151 2.15, C147 2.17, C146 2.25", "C146": "H153 1.10, H141 1.34, C152 1.47, C147 1.48, Ru145 2.25", "C147": "C150 1.41, C146 1.48, C148 1.49, Ru145 2.17", "C150": "H159 1.08, C147 1.41, C151 1.44, Ru145 2.14", "C151": "H160 1.08, C152 1.41, C150 1.44, Ru145 2.15", "C152": "H161 1.08, C151 1.41, C146 1.47, Ru145 2.14"}, "bader_charges_e": {"N129": -1.43, "H131": 0.36, "N139": -1.47, "H141": 0.28, "Ru145": 0.97, "C146": -0.21, "C147": -0.09, "C150": -0.08, "C151": -0.09, "C152": -0.11}, "gap_eV": {"r²SCAN+rVV10": 1.93, "HSE06-D3(BJ)": 2.39}, "dipole_e_Å": -1.03, "other_bonds_since_the_reactants": "N126–Ru145 formed, and Ru145–C163, Ru145–C164, Ru145–C165 and Ru145–C166 parted"}, {"state": "the path's end", "is": "a minimum", "energy_eV": -0.22, "lengths_Å": {"H141–C146": 1.09, "Ru145–N129": 2.2, "N139–H141": 2.54, "H131–N139": 1.02, "Ru145–C146": 2.83, "Ru145–C147": 2.37, "Ru145–C150": 2.18, "Ru145–C151": 2.14, "Ru145–C152": 2.24, "N129–H131": 3.51}, "bonded_neighbours_Å": {"N129": "H132 1.02, H130 1.02, Al92 1.91, Ru145 2.20", "H131": "N139 1.02", "N139": "H131 1.02, H140 1.03, Al95 1.90, Ru145 2.19", "H141": "C146 1.09", "Ru145": "N162 2.12, N139 2.19, N129 2.20, N126 2.22, C151 2.14, C150 2.18, C152 2.24, C147 2.37", "C146": "H141 1.09, H153 1.10, C152 1.51, C147 1.52", "C147": "C150 1.40, C148 1.50, C146 1.52, Ru145 2.37", "C150": "H159 1.08, C147 1.40, C151 1.44, Ru145 2.18", "C151": "H160 1.08, C152 1.40, C150 1.44, Ru145 2.14", "C152": "H161 1.08, C151 1.40, C146 1.51, Ru145 2.24"}, "bader_charges_e": {"N129": -1.41, "H131": 0.37, "N139": -1.45, "H141": -0.01, "Ru145": 1.07, "C146": 0.06, "C147": -0.1, "C150": -0.1, "C151": -0.1, "C152": -0.11}, "gap_eV": {"r²SCAN+rVV10": 1.69, "HSE06-D3(BJ)": 2.27}, "dipole_e_Å": -1.18, "other_bonds_since_the_reactants": "N126–Ru145 and N139–Ru145 formed, and Ru145–C163, Ru145–C164, Ru145–C165 and Ru145–C166 parted"}, {"state": "the surface after the step", "is": "a minimum", "lengths_Å": {"Ru145–N129": 2.02, "H131–N139": 1.02, "N129–H131": 3.69}, "bonded_neighbours_Å": {"N129": "H130 1.02, H132 1.02, Al92 1.90, Ru145 2.02", "H131": "N139 1.02", "N139": "H131 1.02, H140 1.03, Al95 1.87, Ru145 2.16", "Ru145": "N129 2.02, N162 2.04, N126 2.05, N139 2.16"}, "bader_charges_e": {"N129": -1.36, "H131": 0.36, "N139": -1.5, "Ru145": 0.92}, "gap_eV": {"r²SCAN+rVV10": 0.63, "HSE06-D3(BJ)": 1.26}, "band_edges_from_the_vacuum_eV": {"r²SCAN+rVV10": {"highest_filled": -4.18, "lowest_empty": -3.55}, "HSE06-D3(BJ)": {"highest_filled": -4.86, "lowest_empty": -3.6}}, "dipole_e_Å": -1.52, "other_bonds_since_the_reactants": "N126–Ru145 and N139–Ru145 formed, and Ru145–C163, Ru145–C164, Ru145–C165 and Ru145–C166 parted"}], "notes_on_the_results": {"doubts": ["Another proposed path, which might be lower, came to nothing in DFT. It reacted in another way first.", "In saddle 2 the molecule comes within 3.0 Å of its periodic image, so the values are those of a crowded layer.", "The single point of the surface after the step has a force of 0.15 eV/Å, where the run that made its structure had 0.02."]}}], "rates": {"about": "Rates are by transition-state theory, from each named method's energies on r²SCAN+rVV10's structures, with a value for each temperature. The spread is the range of the methods' logarithms. rev-vdW-DF2 and optB88-vdW are close kin, so their agreement shows little. Gases are ideal, with their translation, rigid rotation, symmetry number and spin. Calculated vibrations are r²SCAN+rVV10's harmonic ones, of the whole molecule and of the surface's light atoms that it engages. A small imaginary one counts as real, and any under 50 cm⁻¹ is raised to that. Estimated vibrations come from a rule of ours, which turns a gas's rigid motions into soft vibrations and is fitted to calculated ones, so their prefactors are only typical ones. On 919 calculated states, most of them outside that fit, it misses the free energy's thermal part by 12% on average (about 13-fold in a rate at 280 °C), and by far more with bulky ligands, so it's shifted to match a like calculated state where there is one. Every site is taken to cover 0.2 nm², to match the calculated one, to ignore its neighbours and to trap each molecule that strikes it while it's empty. Desorption follows from that by detailed balance. “At once” marks a constant over kT/h, about 10¹³ s⁻¹, where this theory fails and no spread is given. A reaction's rate is how fast an unreacted site is converted for good, if that were its only reaction. A product can fall back until its by-product leaves, or until a further step uses it up, which is assumed to take a second. Only the time that a site spends unreacted is counted, so a rate can exceed that step's. The rate includes the wait for a molecule, so it can't exceed the collisions, and methods that all reach that limit may still differ on the barrier. Tunnelling, other conformers and a weakly bound molecule's free gliding are left out, so the spread isn't the whole error. These are single steps on an ideal face, and not rates of growth.", "celsius": [150, 250, 350, 450], "gas_pressure_Pa": 10, "log10_collisions_with_a_site_per_second": [4.2, 4.2, 4.1, 4.1], "the_whole_molecule": {"vibrations": "calculated", "entropy_of_adsorption_J_per_mol_K_at_250_C_and_1_bar": -188, "desorption": {"log10_prefactor_per_second_at_250_C": 17.8, "arrhenius_activation_energy_eV_at_250_C": {"r²SCAN+rVV10": 0.69, "rev-vdW-DF2": 0.6, "optB88-vdW": 0.85, "HSE06-D3(BJ)": 0.73, "ωB97M-V": 0.78}, "log10_rate_constant_per_second": {"r²SCAN+rVV10": [9.5, 11.1, 12.2, 12.9], "rev-vdW-DF2": [10.6, 12.0, 12.9, "at once"], "optB88-vdW": [7.6, 9.6, 10.9, 11.8], "HSE06-D3(BJ)": [9.0, 10.7, 11.8, 12.6], "ωB97M-V": [8.4, 10.2, 11.4, 12.2], "spread": [3.0, 2.4, 2.0, null]}}, "log10_share_of_sites_taken_if_it_did_not_react": {"r²SCAN+rVV10": [-5.3, -6.9, -8.0, -8.8], "rev-vdW-DF2": [-6.4, -7.8, -8.8, -9.4], "optB88-vdW": [-3.4, -5.4, -6.8, -7.7], "HSE06-D3(BJ)": [-4.8, -6.5, -7.7, -8.5], "ωB97M-V": [-4.2, -6.0, -7.3, -8.2], "spread": [3.0, 2.4, 2.0, 1.7]}}, "reactions": [{"equation": "N–H* + Ru(EtCp)(NC₄H₄) → N–Ru(EtCp)* + pyrrole", "vibrations": "calculated", "over_its_transition_state_from_the_bound_molecule": {"log10_prefactor_per_second_at_250_C": 13.6, "arrhenius_activation_energy_eV_at_250_C": {"r²SCAN+rVV10": 2.19, "rev-vdW-DF2": 2.15, "optB88-vdW": 2.05, "HSE06-D3(BJ)": 2.35}, "log10_rate_constant_per_second": {"r²SCAN+rVV10": [-12.4, -7.5, -4.1, -1.6], "rev-vdW-DF2": [-11.9, -7.1, -3.7, -1.3], "optB88-vdW": [-10.8, -6.1, -2.9, -0.6], "HSE06-D3(BJ)": [-14.3, -9.0, -5.3, -2.7], "spread": [3.5, 2.9, 2.4, 2.1]}}, "log10_reverse_rate_constant_per_second": {"r²SCAN+rVV10": [5.5, 6.8, 7.7, 8.4], "rev-vdW-DF2": [4.4, 6.0, 7.0, 7.8], "optB88-vdW": [4.0, 5.6, 6.7, 7.5], "HSE06-D3(BJ)": [4.3, 5.9, 6.9, 7.7], "spread": [1.5, 1.2, 1.0, 0.9]}, "desorption_of_its_by_product": {"log10_prefactor_per_second_at_250_C": 15.8, "arrhenius_activation_energy_eV_at_250_C": {"r²SCAN+rVV10": 0.47, "rev-vdW-DF2": 0.41, "optB88-vdW": 0.58, "HSE06-D3(BJ)": 0.47}, "log10_rate_constant_per_second": {"r²SCAN+rVV10": [10.1, 11.2, 12.0, 12.4], "rev-vdW-DF2": [10.9, 11.9, 12.5, 12.9], "optB88-vdW": [8.9, 10.2, 11.1, 11.7], "HSE06-D3(BJ)": [10.2, 11.3, 12.0, 12.5], "spread": [2.0, 1.7, 1.4, 1.2]}}, "log10_chance_that_a_colliding_molecule_reacts_before_it_leaves": {"r²SCAN+rVV10": [-21.9, -18.6, -16.2, -14.5], "rev-vdW-DF2": [-22.5, -19.0, -16.6, -14.9], "optB88-vdW": [-18.4, -15.7, -13.8, -12.4], "HSE06-D3(BJ)": [-23.3, -19.6, -17.1, -15.3], "spread": [4.9, 3.9, 3.3, 2.9]}, "log10_rate_per_site_per_second_if_it_were_the_only_reaction": {"r²SCAN+rVV10": [-17.7, -14.4, -12.1, -10.4], "rev-vdW-DF2": [-18.3, -14.9, -12.5, -10.8], "optB88-vdW": [-14.2, -11.6, -9.7, -8.4], "HSE06-D3(BJ)": [-19.1, -15.5, -13.0, -11.2], "spread": [4.9, 3.9, 3.3, 2.8]}}, {"equation": "N–H* + Ru(EtCp)(NC₄H₄) → N–Ru(NC₄H₄)* + EtCpH", "vibrations": "calculated and estimated", "over_its_transition_state_from_the_bound_molecule": {"log10_prefactor_per_second_at_250_C": 13.6, "log10_rate_constant_per_second": {"r²SCAN+rVV10": [-16.4, -10.7, -6.8, -4.0], "rev-vdW-DF2": [-16.1, -10.4, -6.5, -3.7], "optB88-vdW": [-14.9, -9.5, -5.8, -3.1], "HSE06-D3(BJ)": [-18.6, -12.4, -8.2, -5.2], "spread": [3.7, 2.9, 2.4, 2.1]}}, "log10_rate_per_site_per_second_if_it_were_the_only_reaction": {"r²SCAN+rVV10": [-21.7, -17.6, -14.8, -12.8], "rev-vdW-DF2": [-22.5, -18.2, -15.3, -13.4], "optB88-vdW": [-18.4, -14.9, -12.5, -10.9], "HSE06-D3(BJ)": [-23.3, -18.9, -15.9, -13.7], "spread": [4.9, 4.0, 3.4, 2.8]}}]}, "notes_on_the_results": {"doubts": ["The slab is undoped, so the field of the crystal's spontaneous polarisation isn't screened by carriers. Its lowest empty level lies at its back, which narrows its gap and can take an adsorbate's electron."]}, "run_times": ["placing of the adsorbate's starts, by geometry alone: 10 s on 4 vCPUs (Intel Xeon).", "relaxations with a learned potential, and not DFT, 2 runs (170 atoms): 3 to 54 s each on one shared H100.", "anneals by molecular dynamics, and relaxations with a learned potential, and not DFT, 3 runs (153 to 170 atoms): 25 to 70 s each on one shared H100.", "search for poses with the learned potential PET-MAD-S 1.6.0 and D3 (170 atoms): 1,308 s on 16 vCPUs (Intel Xeon).", "r²SCAN+rVV10 relaxation, with the learned potential PET-MAD choosing the steps, 17 runs (144 to 170 atoms): 23 to 233 s each on 16 vCPUs (AMD EPYC, Intel Xeon).", "r²SCAN+rVV10 single point, with a search for lower electronic states, 26 runs (144 to 170 atoms): 37 to 300 s each on 16 vCPUs (AMD EPYC, Intel Xeon).", "r²SCAN+rVV10 relaxation of a molecule in the DFT code, with the learned potential PET-MAD choosing the steps (26 atoms): 93 s on 16 vCPUs (AMD EPYC).", "r²SCAN+rVV10 single point of a molecule in the DFT code, with a search for lower electronic states (26 atoms): 46 s on 16 vCPUs (AMD EPYC).", "search for the step's paths with the learned potential PET-MAD and D3(BJ), 2 runs (170 atoms): 6,364 to 6,547 s each on 32 vCPUs (AMD EPYC).", "first guesses at the step's saddles with the learned potential PET-MAD and D3(BJ), 2 runs (170 atoms): 450 to 732 s each on 16 vCPUs (Intel Xeon).", "searches for saddles and their ends with a learned potential, and not DFT, 6 runs (170 atoms): 17 to 717 s each on one shared H100.", "turning groups about their bonds, with no energies, 2 runs: 3 s each on 4 vCPUs (AMD EPYC).", "checks of the proposed structures with the learned potential PET-MAD and D3(BJ), 2 runs (170 atoms): 461 to 793 s each on 8 vCPUs (AMD EPYC, Intel Xeon).", "r²SCAN+rVV10 search for saddles and their ends in the DFT code, with the learned potential PET-MAD choosing the steps, 2 runs (170 atoms): 2,245 to 2,565 s each on 32 vCPUs (AMD EPYC).", "r²SCAN+rVV10 search for saddles and their ends in the DFT code, with the learned potential PET-MAD choosing the steps, 4 runs (170 atoms): 2,434 to 6,624 s each on 16 vCPUs (Intel Xeon).", "r²SCAN+rVV10 relaxation of a molecule in the DFT code, with the learned potential PET-MAD choosing the steps, 2 runs (10 to 17 atoms): 25 to 34 s each on 8 vCPUs (AMD EPYC, Intel Xeon).", "r²SCAN+rVV10 single point of a molecule in the DFT code, with a search for lower electronic states, 2 runs (10 to 17 atoms): 25 to 67 s each on 8 vCPUs (AMD EPYC, Intel Xeon).", "rev-vdW-DF2 single point, with a search for lower electronic states, 4 runs (144 to 170 atoms): 28 to 45 s each on 16 vCPUs (AMD EPYC).", "optB88-vdW single point, with a search for lower electronic states, 4 runs (144 to 170 atoms): 27 to 111 s each on 16 vCPUs (AMD EPYC, Intel Xeon).", "HSE06-D3(BJ) single point, with a search for lower electronic states, 3 runs (160 to 170 atoms): 111 to 524 s each on 16 vCPUs (AMD EPYC, Intel Xeon).", "rev-vdW-DF2 single point of a molecule in the DFT code, with a search for lower electronic states (26 atoms): 108 s on 16 vCPUs (Intel Xeon).", "optB88-vdW single point of a molecule in the DFT code, with a search for lower electronic states (26 atoms): 20 s on 16 vCPUs (AMD EPYC).", "HSE06-D3(BJ) single point of a molecule in the DFT code, with a search for lower electronic states (26 atoms): 156 s on 16 vCPUs (Intel Xeon).", "rev-vdW-DF2 single point of a molecule in the DFT code, with a search for lower electronic states, 2 runs (10 to 17 atoms): 20 to 54 s each on 8 vCPUs (AMD EPYC, Intel Xeon).", "optB88-vdW single point of a molecule in the DFT code, with a search for lower electronic states, 2 runs (10 to 17 atoms): 19 to 56 s each on 8 vCPUs (AMD EPYC, Intel Xeon).", "HSE06-D3(BJ) single point of a molecule in the DFT code, with a search for lower electronic states, 2 runs (10 to 17 atoms): 24 to 87 s each on 8 vCPUs (AMD EPYC, Intel Xeon).", "HSE06-D3(BJ) single point, with a search for lower electronic states (144 atoms): 23 s on one H200.", "rev-vdW-DF2 single points on 6 structures in the DFT code, with a search for lower electronic states (170 atoms): 381 s on 16 vCPUs (Intel Xeon).", "optB88-vdW single points on 6 structures in the DFT code, with a search for lower electronic states (170 atoms): 818 s on 16 vCPUs (Intel Xeon).", "HSE06-D3(BJ) single points on 6 structures in the DFT code, with a search for lower electronic states (170 atoms): 1,054 s on 16 vCPUs (AMD EPYC).", "rev-vdW-DF2 single points on 5 structures in the DFT code, with a search for lower electronic states (170 atoms): 633 s on 16 vCPUs (Intel Xeon).", "optB88-vdW single points on 5 structures in the DFT code, with a search for lower electronic states (170 atoms): 620 s on 16 vCPUs (Intel Xeon).", "HSE06-D3(BJ) single points on 5 structures in the DFT code, with a search for lower electronic states (170 atoms): 3,286 s on 16 vCPUs (Intel Xeon).", "r²SCAN+rVV10 force constants by finite differences in the DFT code, 20 runs (26 to 170 atoms): 220 to 1,269 s each on 16 vCPUs (AMD EPYC, Intel Xeon).", "ωB97M-V single point, with a search for lower electronic states (144 atoms): 23 s on one H200.", "ωB97M-V single point of a molecule in the DFT code, with a search for lower electronic states (26 atoms): 118 s on 16 vCPUs (AMD EPYC).", "ωB97M-V single point, with a search for lower electronic states (170 atoms): 456 s on 16 vCPUs (AMD EPYC).", "r²SCAN+rVV10 force constants by finite differences in the DFT code (10 atoms): 254 s on 8 vCPUs (AMD EPYC)."]}